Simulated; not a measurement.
{"formula": "Cs2V2O6·H2O", "space_group": "Pbcm", "property": "elastic stiffness", "method": {"name": "r²SCAN, from the stresses under strains of about 1% with the atoms relaxed, at 0 K", "program": "dft", "known_error": "In our tests of r²SCAN on semiconductors and insulators without moments, the bulk modulus was typically 6% from the measured one (167 crystals), and the shear modulus 4%, mostly too high (57)."}, "notes": ["The constants are the independent ones, in Voigt's notation, with x along a and y in the plane of a and b.", "The first three moduli are a polycrystal's, as Hill's means of Reuss's and Voigt's bounds, and they give the sound speeds and the Debye temperature. The hydrostatic bulk modulus is a single crystal's, in the limit of zero pressure. The minimum conductivity is Cahill's estimate of what vibrations alone would carry in the same solid fully disordered, at high temperature, and isn't the crystal's.", "An elastically stable crystal can still have unstable vibrations.", "The remaining notes are on the crystal's structure and ground state.", "In a chromate or an alkali metal's vanadate, the gap in r²SCAN can be too wide, as four were by 15 to 23% in our tests."], "values": {"bulk_modulus_GPa": 23.0, "shear_modulus_GPa": 9.4, "young_modulus_GPa": 24.8, "poisson_ratio": 0.32, "elastically_stable": true, "elastic_constants_GPa": {"C11": 28.9, "C12": 17.3, "C13": 18.9, "C22": 31.1, "C23": 15.5, "C33": 48.2, "C44": 7.8, "C55": 8.8, "C66": 13.9}, "density_g_per_cm3": 3.41, "hydrostatic_bulk_modulus_GPa": 22.5, "bulk_modulus_bounds_GPa": [22.5, 23.5], "shear_modulus_bounds_GPa": [8.9, 9.9], "universal_anisotropy_index": 0.57, "bulk_over_shear_modulus": 2.45, "young_moduli_along_x_y_z_GPa": [16.7, 20.3, 35.0], "linear_compressibilities_along_x_y_z_per_TPa": [19.0, 17.8, 7.57], "longitudinal_sound_speed_km_per_s": 3.23, "transverse_sound_speed_km_per_s": 1.66, "mean_sound_speed_km_per_s": 1.86, "debye_temperature_K": 211, "minimum_lattice_thermal_conductivity_W_per_m_K": 0.53}, "structure": {"cell": {"a": 5.704, "b": 18.225, "c": 9.018}, "sites": [["Cs", "4d", 0.0811, 0.2009, 0.25], ["Cs", "4d", 0.0869, 0.4672, 0.25], ["V", "8e", 0.3941, 0.6619, 0.5627], ["O", "4c", 0.7087, 0.25, 0], ["O", "4d", 0.2916, 0.8493, 0.25], ["O", "4d", 0.3806, 0.0518, 0.25], ["O", "8e", 0.2815, 0.5976, 0.0443], ["O", "8e", 0.3202, 0.1589, 0.5562], ["H", "8e", 0.4781, 0.0656, 0.1654]], "relaxed_in": "r²SCAN", "starting_structure": "a measured one from the Crystallography Open Database"}, "ground_state": {"method": "r²SCAN", "program": "dft", "energy_above_hull_meV_per_atom": 1, "magnetic_order": "none"}, "run_times": {"this_property": ["r²SCAN relaxation in a fixed cell for the elastic constants, 7 runs (52 atoms, 24 k-points): from 39 s (5 steps) to 1.7 min (6 steps) on 16 vCPUs (Intel Xeon), summing to 8.3 min."]}}